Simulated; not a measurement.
{"formula": "Sc4Fe2In5", "space_group": "P2/m", "property": "relaxed structure and formation energy", "method": {"name": "r²SCAN", "program": "dft", "known_error": "On magnetic metals in our tests, it missed measured formation enthalpies by 0.08 eV per atom and volumes by 2% on average. Its competing phases and elements may have used any of our builds. Put on one zero, their energies agreed within 0.13 meV per atom in nine of ten, but about one magnetic run in fifty ended in another state."}, "notes": ["A learned potential took the relaxation's first steps, and DFT finished it. No distortion of lower symmetry was looked for, except any that an order of spins or orbitals brings, so the crystal may be unstable against one.", "The hull is built from a list of measured and predicted phases of these elements, in the same method. Most of those were relaxed by a learned potential and then loosely by DFT, which in a few left the potential's cell as it was.", "In our tests the cohesive energies of 22 transition metals missed by 0.4 eV per atom on average, and a compound carries its elements' errors in proportion.", "The states at the Fermi level are averaged over about 0.1 eV.", "A label such as Sc1 counts that element's sites, in the structure's order.", "The formation energy is relative to hcp Sc (ferromagnetic in r²SCAN, unlike the real metal; the moments lower that metal by about 40 meV per Sc atom), ferromagnetic bcc Fe and tetragonal In.", "Our list of phases has no other structure of this formula, so none was compared.", "r²SCAN puts the magnetic metals Cr, Fe and Co too low in energy beside many of their compounds, so one that has been made can seem unstable, most of all where that element is among its competing phases. In our tests, the formation energies of CoSb, Co₂P, Zr₂Co, HfCo₂, FeGe, FeSi and Cr₃Si lay about 0.1 to 0.2 eV per atom above measured ones, but those of Pt's alloys with Cr or Fe (CrPt₃, FePt, FePt₃ and Fe₃Pt) lay about as far below.", "r²SCAN can give a metal moments that are too large, or that the real one lacks, and can choose the wrong order."], "values": {"formation_energy_eV_per_atom": -0.34, "energy_above_hull_meV_per_atom": 90, "cohesive_energy_eV_per_atom": 3.74, "band_gap_eV": 0.0, "states_at_fermi_level_per_eV_per_atom": 0.63, "unenhanced_sommerfeld_coefficient_mJ_per_K2_per_mol_of_atoms": 1.48, "density_g_per_cm3": 6.28, "volume_Å3_per_atom": 20.82, "magnetic_order": "ferromagnetic", "kind_of_order_is_decided_in_this_method": true, "net_moment_μB_per_formula_unit": 2.62, "dimensions_of_bonding": 3, "is_polar": false, "nearest_neighbours_Å": {"Fe–Fe": 2.31, "Sc–Fe": 2.71, "Fe–In": 2.86, "In–In": 3.0}, "neighbours": {"Sc1": "4 Fe at 2.71 Å, 6 In (2 at 3.11, 2 at 3.15 and 2 at 3.23 Å) and 2 Sc at 3.34 Å", "Sc2": "2 Fe at 2.72 Å (76° apart), 8 In at 3.05 to 3.25 Å and 2 Sc at 3.34 Å", "Fe": "1 Fe at 2.31 Å, 6 Sc (4 at 2.71 and 2 at 2.72 Å) and 2 In at 2.86 and 2.88 Å", "In1": "6 In (2 at 3.00, 2 at 3.02 and 2 at 3.34 Å) and 4 Sc at 3.15 Å", "In2": "1 Fe at 2.86 Å, 5 In at 3.02 to 3.34 Å and 6 Sc (2 at 3.11, 2 at 3.17 and 2 at 3.23 Å)", "In3": "1 Fe at 2.88 Å, 5 In at 3.00 to 3.38 Å and 6 Sc (2 at 3.05, 2 at 3.15 and 2 at 3.25 Å)"}, "lowest_mixture_of_other_formulas": [{"formula": "ScIn", "space_group": "P4/mmm", "share_of_atoms": 0.545, "formation_energy_eV_per_atom": -0.556, "structure_is_from": "the Materials Project"}, {"formula": "ScIn2", "space_group": "Cmmm", "share_of_atoms": 0.273, "formation_energy_eV_per_atom": -0.467, "structure_is_from": "the Materials Project"}, {"formula": "Fe", "share_of_atoms": 0.182}], "energy_above_that_mixture_meV_per_atom": 90}, "structure": {"cell": {"a": 7.489, "b": 3.344, "c": 9.193, "beta": 95.83}, "sites": [["Sc", "2m", 0.2814, 0, 0.5641], ["Sc", "2m", 0.3196, 0, 0.1567], ["Fe", "2n", 0.4342, 0.5, 0.3805], ["In", "1b", 0, 0.5, 0], ["In", "2n", 0.0506, 0.5, 0.3297], ["In", "2n", 0.3416, 0.5, 0.8555]], "relaxed_in": "r²SCAN", "before_relaxation": {"source": "a calculated one from the Open Quantum Materials Database", "space_group": "P2/m", "cell": {"a": 7.522, "b": 3.349, "c": 9.071, "beta": 95.94}, "sites": [["Sc", "2m", 0.2873, 0, 0.5673], ["Sc", "2m", 0.3218, 0, 0.1737], ["Fe", "2n", 0.4341, 0.5, 0.3825], ["In", "1b", 0, 0.5, 0], ["In", "2n", 0.0493, 0.5, 0.3344], ["In", "2n", 0.347, 0.5, 0.8609]]}}, "run_times": {"relaxation_and_ground_state": ["The learned potential PET-OMat, first guess at the structure, which DFT may not use (11 atoms): 9 s on 4 vCPUs (AMD EPYC).", "r²SCAN single point, 2 runs (11 atoms): 16 s (48 k-points, spin-polarised) and 16 s (192 k-points, light settings) on 4 vCPUs (AMD EPYC).", "r²SCAN single point, 31 runs (spin-polarised): from 8 s (11 atoms, 192 k-points, light settings) to 2.0 min (22 atoms, 216 k-points) on 16 vCPUs, summing to 20 min.", "r²SCAN relaxation, 6 runs (spin-polarised): from 25 s (11 atoms, 160 k-points, 6 steps) to 1.8 min (11 atoms, 432 k-points, 4 steps) on 16 vCPUs, summing to 5.7 min.", "r²SCAN single point, 4 runs (11 atoms, spin-polarised, light settings): from 22 s (192 k-points) to 56 s (200 k-points) on 16 vCPUs, summing to 2.8 min.", "r²SCAN single point with band energies (11 atoms, 432 k-points, bands at 289 k-points, spin-polarised): 72 s on 16 vCPUs (AMD EPYC).", "Together these used 7.9 vCPU-hours."]}}